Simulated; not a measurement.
{"formula": "Rb2Cu2MnCl6", "space_group": "C2/m", "property": "Bader charges", "method": {"name": "r²SCAN+U+rVV10 (U = 1.7 eV on Mn), with Bader's analysis of the density", "program": "our DFT code", "known_error": "In our tests on over 100 crystals, our DFT code's and VASP's mean charges of an element differed by 0.01 e in the median, and by about 0.3 e at most, in perchlorates, where our DFT code's match a calculation with all the electrons."}, "notes": ["A Bader charge is not an oxidation state: in a salt it's usually smaller, and in an alloy it also counts how the atoms share the space.", "Our own script averages the atoms' charges, and gives any maximum of the density on a bond between two like atoms of a non-metal or metalloid to those atoms.", "The remaining notes are on the crystal's structure and ground state.", "r²SCAN binds monovalent Cu in halides too weakly against divalent Cu and the metal, by 0.3 to 0.5 eV for each Cu atom in our tests against measurement. So it makes the real CuCl, CuBr and CuI unstable, and halides with less Cu too stable.", "In our tests on five chlorides and bromides, the gap in r²SCAN with a U was up to 1.5 eV too narrow.", "r²SCAN+U+rVV10 can choose the wrong magnetic order, or give one to a crystal that really has none."], "values": {"mean_charges_e": {"Rb": 0.88, "Cu": 0.59, "Mn": 1.45, "Cl": -0.73}, "mean_basin_volumes_Å3": {"Rb": 28.0, "Cu": 14.9, "Mn": 11.2, "Cl": 29.8}}, "structure": {"cell": {"a": 12.502, "b": 7.17, "c": 7.198, "beta": 121.27}, "sites": [["Rb", "4i", 0.2349, 0, 0.7126], ["Cu", "4i", 0.4397, 0, 0.2884], ["Mn", "2a", 0, 0, 0], ["Cl", "4i", 0.2376, 0, 0.1797], ["Cl", "8j", 0.0334, 0.2398, 0.2807]], "relaxed_in": "r²SCAN+U+rVV10 (U = 1.7 eV on Mn)", "starting_structure": "a calculated one from the Alexandria database"}, "ground_state": {"method": "r²SCAN+U+rVV10", "program": "our DFT code", "energy_above_hull_meV_per_atom": 42, "magnetic_order": "antiferromagnetic"}, "run_times": {"this_property": ["Our DFT code, r²SCAN+U+rVV10 single point with Bader charges (22 atoms, 72 k-points, spin-polarised): 84 s on 16 vCPUs (Intel Xeon)."]}}